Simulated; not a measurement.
{"formula": "Ca3Ir3Zn", "space_group": "Cmcm", "property": "Bader charges", "method": {"name": "r²SCAN, with Bader's analysis of the density", "program": "our DFT code", "known_error": "In our tests on over 100 crystals, our DFT code's and VASP's mean charges of an element differed by 0.01 e in the median, and by about 0.3 e at most, in perchlorates, where our DFT code's match a calculation with all the electrons."}, "notes": ["Sites are numbered by element in the order of the structure's list, and are given only where an element's atoms differ by 0.05 e or more.", "A Bader charge is not an oxidation state: in a salt it's usually smaller, and in an alloy it also counts how the atoms share the space.", "Our own script averages the atoms' charges, and gives any maximum of the density on a bond between two like atoms of a non-metal or metalloid to those atoms.", "Electrons between the atoms, as in an electride, count as an atom's unless the density has a maximum there.", "The values leave out spin–orbit coupling."], "structure": {"cell": {"a": 4.354, "b": 10.401, "c": 13.251}, "sites": [["Ca", "4c", 0, 0.0132, 0.25], ["Ca", "8f", 0, 0.2763, 0.6069], ["Ir", "4c", 0, 0.321, 0.25], ["Ir", "8f", 0, 0.4343, 0.0868], ["Zn", "4a", 0, 0, 0]], "relaxed_in": "r²SCAN", "starting_structure": "a calculated one from the Alexandria database"}, "values": {"mean_charges_e": {"Ca": 1.36, "Ir": -1.39, "Zn": 0.1}, "charges_of_unlike_sites_e": {"Ir1": -1.54, "Ir2": -1.32}, "mean_basin_volumes_Å3": {"Ca": 14.1, "Ir": 30.0, "Zn": 17.8}}, "ground_state": {"method": "r²SCAN", "program": "our DFT code", "energy_above_hull_meV_per_atom": 22, "magnetic_order": "none"}, "run_times": {"this_property": ["Our DFT code, r²SCAN single point with Bader charges (14 atoms, 324 k-points): 17 s on 16 vCPUs (AMD EPYC)."]}}